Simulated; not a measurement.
{"formula": "Sc2GeSe4", "space_group": "Fd-3m", "property": "lattice thermal conductivity", "of": {"temperature_K": 300}, "method": {"name": "harmonic phonons by finite displacements in r²SCAN+rVV10", "program": "Our DFT code for the forces and phonopy 4.13 for the interpolation, with our own scripts for the force constants and sums", "known_error": "In our tests of r²SCAN, 11 of 136 crystals with a measured structure had an imaginary mode, and in 7 crystals whose lowest mode was at 20i to 73i cm⁻¹, VASP's lay within 9 cm⁻¹ of it."}, "caution": "The crystal's structure or ground state is in some doubt; see the notes after the results.", "values": {"conductivity_W_per_m_K": null}, "structure": {"origin_choice": 2, "cell": {"a": 11.253}, "sites": [["Sc", "16c", 0, 0, 0], ["Ge", "8b", 0.375, 0.375, 0.375], ["Se", "32e", 0.2402, 0.2402, 0.2402]], "relaxed_in": "r²SCAN+rVV10", "starting_structure": "a calculated one from the Open Quantum Materials Database"}, "ground_state": {"method": "r²SCAN+rVV10", "program": "our DFT code", "energy_above_hull_meV_per_atom": 88, "magnetic_order": "none"}, "notes_on_the_results": {"notes": ["No conductivity was calculated, since the Boltzmann equation needs every phonon to be real.", "There are imaginary modes at 1 of the 3 wavevectors that were calculated. The lowest calculated mode is 13i cm⁻¹ at X. It has 79% of its kinetic energy on Se and 20% on Sc, and moves the atoms mostly across the wavevector. So the crystal would probably distort at 0 K, unless zero-point motion prevents it. Heat can make such a structure stable, which harmonic phonons can't show.", "The remaining notes are on the crystal's structure and ground state.", "Another structure of this formula, one built by analogy in space group Pnma, lies 16 meV per atom below the crystal.", "At its size, the gap in r²SCAN+rVV10 is typically 20 to 40% too narrow, by our tests, and can be under half the real one."]}, "run_times": {"this_property": ["Our DFT code, r²SCAN+rVV10 single point (14 atoms, 6×6×6 k-mesh): 25 s on 4 vCPUs (AMD EPYC).", "Our DFT code, r²SCAN+rVV10 single point, 14 runs: from 48 s (14 atoms, 6×6×6 k-mesh) to 2.0 min (28 atoms, 108 k-points) on 16 vCPUs (AMD EPYC), summing to 20 min.", "Our DFT code, r²SCAN DFPT permittivity and Born charges with their ground state (14 atoms, 4×4×4 k-mesh, 6×6×6 k-mesh for the density and further k-points of its own for the field's response): 46 s on 16 vCPUs (AMD EPYC).", "phonopy, phonon spectrum and thermal properties from given force constants (14 atoms): 4 s on 4 vCPUs (Intel Xeon).", "phonopy, phonon density of states from given force constants (14 atoms): 2 s on 4 vCPUs (Intel Xeon).", "Together these used 5.6 vCPU-hours."]}}